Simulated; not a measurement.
{"formula": "Sr2BiCrO6", "space_group": "C2/m", "property": "electronic permittivity and Born charges", "method": {"name": "HSE06 perturbation theory, with the ions held, on the structure from r²SCAN+U (U = 1 eV on Cr), in its magnetic order", "program": "dft", "known_error": "In our tests of HSE06 on 15 magnetic insulators, beside four in which it gave no value or didn't finish, the electronic permittivity was typically 6% from the measured one, and no crystal's mean error was much over 10%, except in two compounds of Eu, whose values were 20 and 51% too high."}, "notes": ["The indices and the reflectance, at normal incidence, hold well below the gap and above the vibrations, and the polarisability is by Clausius and Mossotti's relation. A single permittivity is a mean over directions, and the single index and the reflectance follow from the mean electronic permittivity. The principal indices are listed lowest first, and the birefringence is their spread.", "Tensors have x along a and y in the plane of a and b, and a Born tensor is that of the atom at its site's listed position, with a row for each direction of the field. An element's sites are numbered in the structure's order.", "The structure's stability wasn't tested in HSE06.", "The values leave out spin–orbit coupling.", "The remaining notes are on the crystal's structure and ground state.", "In our tests on oxides, the gap in r²SCAN with a U missed measured ones by 0.5 eV on average, and was about as often too wide as too narrow.", "r²SCAN+U can choose the wrong magnetic order, or give one to a crystal that really has none."], "caution": "Some of these results are doubtful; see the notes after them.", "structure": {"cell": {"a": 9.822, "b": 5.672, "c": 5.75, "beta": 125.5}, "sites": [["Sr", "4i", 0.2484, 0, 0.741], ["Bi", "2a", 0, 0, 0], ["Cr", "2d", 0, 0.5, 0.5], ["O", "4i", 0.2561, 0, 0.1807], ["O", "8j", 0.0419, 0.2553, 0.298]], "relaxed_in": "r²SCAN+U (U = 1 eV on Cr)", "starting_structure": "a calculated one from the Alexandria database"}, "values": {"electronic_permittivity": 4.74, "refractive_index": 2.18, "principal_refractive_indices": [2.16, 2.179, 2.192], "birefringence": 0.031, "reflectance_below_the_gap": 0.137, "electronic_polarisability_Å3_per_formula_unit": 17.3, "electronic_permittivity_tensor": [[4.75, 0, 0], [0, 4.67, 0], [0, 0, 4.8]], "born_charges_e": [{"site": "Sr", "mean": 2.51, "tensor": [[2.49, 0, -0.14], [0, 2.49, 0], [-0.03, 0, 2.56]]}, {"site": "Bi", "mean": 5.2, "tensor": [[5.09, 0, -0.44], [0, 5.18, 0], [0.38, 0, 5.32]]}, {"site": "Cr", "mean": 3.99, "tensor": [[4.06, 0, 0.74], [0, 3.96, 0], [-0.95, 0, 3.94]]}, {"site": "O1", "mean": -2.35, "tensor": [[-2.8, 0, -0.97], [0, -1.61, 0], [-0.83, 0, -2.63]]}, {"site": "O2", "mean": -2.38, "tensor": [[-2.13, 0.62, 0.48], [0.71, -2.73, -0.76], [0.57, -0.76, -2.28]]}]}, "ground_state": {"method": "r²SCAN+U", "program": "dft", "energy_above_hull_meV_per_atom": 83, "magnetic_order": "ferromagnetic"}, "notes_on_the_results": {"notes": ["Where the gap without exact exchange is narrow or closed, as it is here, HSE06's electronic permittivity can be far off. In our test on PbS, as HSE06 relaxed it, it was 24% too low."]}, "run_times": {"this_property": ["HSE06 single point (10 atoms, 4×4×4 k-mesh, spin-polarised): 13 s on 16 vCPUs (AMD EPYC).", "HSE06 DFPT permittivity and Born charges with their ground state (10 atoms, 4×4×4 k-mesh, further k-points of its own for the field's response, spin-polarised): 3.4 min on 32 vCPUs (Intel Xeon).", "Together these used 1.9 vCPU-hours."]}}